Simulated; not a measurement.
{"formula": "SrPdGaGe2", "space_group": "I-4m2", "property": "plasma frequency and Fermi velocity", "method": {"name": "r²SCAN", "program": "The DFT code and BoltzTraP2 26.3.1", "known_error": "In our tests on 28 metals, its plasma frequencies missed the measured ones by 13% in the median and were mostly too high, most of all in the magnets Fe and FeSn, at 1.7 and 2.6 times the measured."}, "notes": ["BoltzTraP2 interpolated the bands from 444 irreducible k-points. The sums over the Fermi surface are at 300 K, without spin–orbit coupling. The plasma frequency is Drude's, unscreened. All electrons are taken to have one mean free path λ, which isn't calculated. Correlations that make electrons heavier are left out."], "values": {"plasma_frequency_eV": 4.24, "rms_fermi_velocity_1e5_m_per_s": 7.21, "resistivity_times_mean_free_path_1e-16_ohm_m2": 20.3, "lowest_plasma_frequency_eV": 3.61, "highest_plasma_frequency_eV": 4.52, "resistivity_times_mean_free_path_along_best_axis_1e-16_ohm_m2": 18.4, "resistivity_times_mean_free_path_along_worst_axis_1e-16_ohm_m2": 25.6}, "structure": {"cell": {"a": 4.326, "c": 10.768}, "sites": [["Sr", "2a", 0, 0, 0], ["Pd", "2c", 0, 0.5, 0.25], ["Ga", "2d", 0, 0.5, 0.75], ["Ge", "4e", 0, 0, 0.3807]], "relaxed_in": "r²SCAN", "starting_structure": "a calculated one from the Alexandria database"}, "ground_state": {"method": "r²SCAN", "program": "dft", "energy_above_hull_meV_per_atom": 33, "magnetic_order": "none"}, "notes_on_the_results": {"notes": ["The plasma frequency is 4.52 eV in the ab plane and 3.61 along c, with a root mean square of 4.24. On their own k-mesh, these sums have 0.27 states per eV and atom at the Fermi level.", "The resistivity times λ is 18.4 × 10⁻¹⁶ Ω m² in the ab plane and 25.6 along c, with a harmonic mean of 20.3."]}, "run_times": {"this_property": ["r²SCAN single point with band energies, 4 runs (5 atoms, 512 k-points): from 16 s (bands at 89 k-points) to 38 s (bands at 320 k-points) on 4 vCPUs (AMD EPYC), summing to 1.7 min.", "r²SCAN single point with band energies (5 atoms, 512 k-points, bands at 444 k-points): 14 s on 16 vCPUs (AMD EPYC).", "BoltzTraP2, band interpolation and Boltzmann transport, 3 runs (5 atoms, 2 bands): from 6 s (89 irreducible k-points) to 7 s (444 irreducible k-points) on 4 vCPUs (AMD EPYC), summing to 19 s.", "Together these used 12 vCPU-minutes."]}}